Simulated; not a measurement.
{"series": "Core levels after adsorption of the methylaluminium chlorides on TiN(111), with a full layer of NH in the places of the next N", "what_changes": "the number of Cl", "about": "These values are gathered from the members' own records, and the series may have further members that aren't given here. A pair of members is compared in the methods that have both. The methods disagree on it if two put it in opposite orders, each by more than any stated margin, and it's otherwise too close to tell if one is within that margin. Signs are counted likewise. A percentage is null where the mean size is within the margin. Agreement between methods doesn't show that they're right.", "quantities": [{"quantity": "Al 2p3/2 binding energy from the Fermi level, in eV", "methods_and_checks": ["Plane-wave PAW DFT in VASP 6.6.1, as the difference of total energies with and without a core hole, corrected on a surface for the hole's periodic images. Each functional takes the same structure, which r²SCAN+rVV10 in our DFT code relaxed, mostly from a learned potential's proposal. Each element's binding energies are tied to one measured line, so the functionals' agreement on their size shows little, and it's their changes between members that test them. The runs have a frozen core, and on our test molecules r²SCAN's 2p shifts of Al, Si, P and S were on average 6 to 7% larger than all-electron PySCF's, by up to 0.6 eV, and some metals' were off by as large a share or more. A small shift whose initial- and final-state parts nearly cancel can be off by a larger one. A member with unlike atoms of an element gives the sort that its note names. Unless the quantity names an element, that atom can be of another element from one member to the next, as the one that binds comes first. Outside metals each face has its own zero, its vacuum level, so a change of binding energy between faces includes that of their potentials, and spectra wouldn't show it as it stands. Members can differ in their site and coverage, and their own records have the known errors."], "members": [{"member": "AlMe3", "note": "2p3/2 of Al in AlMe3, bonded to 3 C, and to N of the surface; its own record has a doubt; its sort is unchecked against measurements. With a hole in every cell the work function is under 2 eV, so the species probably draws too many electrons.", "r²SCAN": 72.68, "RPBE": 72.62, "PBEsol": 72.54}, {"member": "AlMe2Cl", "note": "2p3/2 of Al in AlMe2Cl, bonded to 2 C and Cl, and to N of the surface; its sort is unchecked against measurements", "r²SCAN": 73.06, "RPBE": 72.99, "PBEsol": 72.9}, {"member": "AlCl3", "note": "2p3/2 of Al in AlCl3, bonded to 3 Cl, and to N of the surface; its sort is unchecked against measurements", "r²SCAN": 74.58, "RPBE": 74.4, "PBEsol": 74.3}], "agreement": {"margin": 0.1, "all methods": {"on_each_member's_sign": {"agree": 3, "disagree": 0}, "on_each_pair's_order": {"agree": 3, "disagree": 0}}, "RPBE against r²SCAN": {"on_each_member's_sign": {"agree": 3, "disagree": 0}, "on_each_pair's_order": {"agree": 3, "disagree": 0}, "mean_difference": -0.103, "mean_absolute_difference_as_percent_of_the_mean_size": 0.1, "mean_absolute_difference_in_changes_between_members_as_percent_of_their_mean_size": 6.3}, "PBEsol against r²SCAN": {"on_each_member's_sign": {"agree": 3, "disagree": 0}, "on_each_pair's_order": {"agree": 3, "disagree": 0}, "mean_difference": -0.193, "mean_absolute_difference_as_percent_of_the_mean_size": 0.3, "mean_absolute_difference_in_changes_between_members_as_percent_of_their_mean_size": 7.4}}}, {"quantity": "shift of the named atom's line from the free molecule's, in eV", "methods_and_checks": ["Plane-wave PAW DFT in VASP 6.6.1, as the difference of total energies with and without a core hole, corrected on a surface for the hole's periodic images. Each functional takes the same structure, which r²SCAN+rVV10 in our DFT code relaxed, mostly from a learned potential's proposal. Each element's binding energies are tied to one measured line, so the functionals' agreement on their size shows little, and it's their changes between members that test them. The runs have a frozen core, and on our test molecules r²SCAN's 2p shifts of Al, Si, P and S were on average 6 to 7% larger than all-electron PySCF's, by up to 0.6 eV, and some metals' were off by as large a share or more. A small shift whose initial- and final-state parts nearly cancel can be off by a larger one. A member with unlike atoms of an element gives the sort that its note names. Unless the quantity names an element, that atom can be of another element from one member to the next, as the one that binds comes first. Outside metals each face has its own zero, its vacuum level, so a change of binding energy between faces includes that of their potentials, and spectra wouldn't show it as it stands. Members can differ in their site and coverage, and their own records have the known errors."], "members": [{"member": "AlMe3", "note": "2p3/2 of Al in AlMe3, bonded to 3 C, and to N of the surface; counted from free AlMe3's Al bonded to 3 C; its own record has a doubt; its sort is unchecked against measurements. With a hole in every cell the work function is under 2 eV, so the species probably draws too many electrons.", "r²SCAN": -4.23, "RPBE": -4.28, "PBEsol": -4.23}, {"member": "AlMe2Cl", "note": "2p3/2 of Al in AlMe2Cl, bonded to 2 C and Cl, and to N of the surface; counted from free AlMe2Cl's Al bonded to 2 C and Cl; its sort is unchecked against measurements", "r²SCAN": -4.96, "RPBE": -4.96, "PBEsol": -4.93}, {"member": "AlCl3", "note": "2p3/2 of Al in AlCl3, bonded to 3 Cl, and to N of the surface; counted from free AlCl3's Al bonded to 3 Cl; its sort is unchecked against measurements", "r²SCAN": -5.62, "RPBE": -5.6, "PBEsol": -5.56}], "agreement": {"margin": 0.1, "all methods": {"on_each_member's_sign": {"agree": 3, "disagree": 0}, "on_each_pair's_order": {"agree": 3, "disagree": 0}}, "RPBE against r²SCAN": {"on_each_member's_sign": {"agree": 3, "disagree": 0}, "on_each_pair's_order": {"agree": 3, "disagree": 0}, "mean_difference": -0.01, "mean_absolute_difference_as_percent_of_the_mean_size": 0.5, "mean_absolute_difference_in_changes_between_members_as_percent_of_their_mean_size": 5.0}, "PBEsol against r²SCAN": {"on_each_member's_sign": {"agree": 3, "disagree": 0}, "on_each_pair's_order": {"agree": 3, "disagree": 0}, "mean_difference": 0.03, "mean_absolute_difference_as_percent_of_the_mean_size": 0.6, "mean_absolute_difference_in_changes_between_members_as_percent_of_their_mean_size": 4.3}}}, {"quantity": "C 1s binding energy from the Fermi level, in eV", "methods_and_checks": ["Plane-wave PAW DFT in VASP 6.6.1, as the difference of total energies with and without a core hole, corrected on a surface for the hole's periodic images. Each functional takes the same structure, which r²SCAN+rVV10 in our DFT code relaxed, mostly from a learned potential's proposal. Each element's binding energies are tied to one measured line, so the functionals' agreement on their size shows little, and it's their changes between members that test them. The runs have a frozen core, and on our test molecules r²SCAN's 2p shifts of Al, Si, P and S were on average 6 to 7% larger than all-electron PySCF's, by up to 0.6 eV, and some metals' were off by as large a share or more. A small shift whose initial- and final-state parts nearly cancel can be off by a larger one. A member with unlike atoms of an element gives the sort that its note names. Unless the quantity names an element, that atom can be of another element from one member to the next, as the one that binds comes first. Outside metals each face has its own zero, its vacuum level, so a change of binding energy between faces includes that of their potentials, and spectra wouldn't show it as it stands. Members can differ in their site and coverage, and their own records have the known errors."], "members": [{"member": "AlMe3", "note": "1s of C in AlMe3, bonded to 3 H and Al; its own record has a doubt; its sort is unchecked against measurements. With a hole in every cell the work function is under 2 eV, so the species probably draws too many electrons.", "r²SCAN": 283.72, "RPBE": 283.74, "PBEsol": 283.76}, {"member": "AlMe2Cl", "note": "1s of C in AlMe2Cl, bonded to 3 H and Al; its own record has a doubt; its sort is unchecked against measurements. With a hole in every cell the work function is under 2 eV, so the species probably draws too many electrons.", "r²SCAN": 283.58, "RPBE": 283.58, "PBEsol": 283.62}], "agreement": {"margin": 0.1, "all methods": {"on_each_member's_sign": {"agree": 2, "disagree": 0}, "on_each_pair's_order": {"agree": 1, "disagree": 0}}, "RPBE against r²SCAN": {"on_each_member's_sign": {"agree": 2, "disagree": 0}, "on_each_pair's_order": {"agree": 1, "disagree": 0}, "mean_difference": 0.01, "mean_absolute_difference_as_percent_of_the_mean_size": 0.0, "mean_absolute_difference_in_changes_between_members_as_percent_of_their_mean_size": 14.3}, "PBEsol against r²SCAN": {"on_each_member's_sign": {"agree": 2, "disagree": 0}, "on_each_pair's_order": {"agree": 1, "disagree": 0}, "mean_difference": 0.04, "mean_absolute_difference_as_percent_of_the_mean_size": 0.0, "mean_absolute_difference_in_changes_between_members_as_percent_of_their_mean_size": 0.0}}}, {"quantity": "shift from the substrate's own line, of a surface atom that the species has changed, in eV", "methods_and_checks": ["Plane-wave PAW DFT in VASP 6.6.1, as the difference of total energies with and without a core hole, corrected on a surface for the hole's periodic images. Each functional takes the same structure, which r²SCAN+rVV10 in our DFT code relaxed, mostly from a learned potential's proposal. Each element's binding energies are tied to one measured line, so the functionals' agreement on their size shows little, and it's their changes between members that test them. The runs have a frozen core, and on our test molecules r²SCAN's 2p shifts of Al, Si, P and S were on average 6 to 7% larger than all-electron PySCF's, by up to 0.6 eV, and some metals' were off by as large a share or more. A small shift whose initial- and final-state parts nearly cancel can be off by a larger one. A member with unlike atoms of an element gives the sort that its note names. Unless the quantity names an element, that atom can be of another element from one member to the next, as the one that binds comes first. Outside metals each face has its own zero, its vacuum level, so a change of binding energy between faces includes that of their potentials, and spectra wouldn't show it as it stands. Members can differ in their site and coverage, and their own records have the known errors."], "members": [{"member": "AlMe3", "note": "1s of surface N bonded to H and 3 Ti, and to Al of the species; its sort is unchecked against measurements", "r²SCAN": -0.27, "RPBE": -0.33, "PBEsol": -0.39}, {"member": "AlMe2Cl", "note": "1s of surface N bonded to 3 Ti, and to Al of the species; its sort is unchecked against measurements", "r²SCAN": -1.33, "RPBE": -1.35, "PBEsol": -1.35}, {"member": "AlCl3", "note": "1s of surface N bonded to 3 Ti, and to Al of the species; its sort is unchecked against measurements", "r²SCAN": -1.2, "RPBE": -1.22, "PBEsol": -1.22}], "agreement": {"margin": 0.1, "all methods": {"on_each_member's_sign": {"agree": 3, "disagree": 0}, "on_each_pair's_order": {"agree": 3, "disagree": 0}}, "RPBE against r²SCAN": {"on_each_member's_sign": {"agree": 3, "disagree": 0}, "on_each_pair's_order": {"agree": 3, "disagree": 0}, "mean_difference": -0.0333, "mean_absolute_difference_as_percent_of_the_mean_size": 3.6, "mean_absolute_difference_in_changes_between_members_as_percent_of_their_mean_size": 3.8}, "PBEsol against r²SCAN": {"on_each_member's_sign": {"agree": 3, "disagree": 0}, "on_each_pair's_order": {"agree": 3, "disagree": 0}, "mean_difference": -0.0533, "mean_absolute_difference_as_percent_of_the_mean_size": 5.7, "mean_absolute_difference_in_changes_between_members_as_percent_of_their_mean_size": 9.4}}}, {"quantity": "Cl 2p3/2 binding energy from the Fermi level, in eV", "methods_and_checks": ["Plane-wave PAW DFT in VASP 6.6.1, as the difference of total energies with and without a core hole, corrected on a surface for the hole's periodic images. Each functional takes the same structure, which r²SCAN+rVV10 in our DFT code relaxed, mostly from a learned potential's proposal. Each element's binding energies are tied to one measured line, so the functionals' agreement on their size shows little, and it's their changes between members that test them. The runs have a frozen core, and on our test molecules r²SCAN's 2p shifts of Al, Si, P and S were on average 6 to 7% larger than all-electron PySCF's, by up to 0.6 eV, and some metals' were off by as large a share or more. A small shift whose initial- and final-state parts nearly cancel can be off by a larger one. A member with unlike atoms of an element gives the sort that its note names. Unless the quantity names an element, that atom can be of another element from one member to the next, as the one that binds comes first. Outside metals each face has its own zero, its vacuum level, so a change of binding energy between faces includes that of their potentials, and spectra wouldn't show it as it stands. Members can differ in their site and coverage, and their own records have the known errors."], "members": [{"member": "AlMe2Cl", "note": "2p3/2 of Cl in AlMe2Cl, bonded to Al; its own record has a doubt; its sort is unchecked against measurements. With a hole in every cell the work function is under 2 eV, so the species probably draws too many electrons.", "r²SCAN": 198.84, "RPBE": 198.79, "PBEsol": 198.82}, {"member": "AlCl3", "note": "2p3/2 of Cl in AlCl3, bonded to Al; its sort is unchecked against measurements", "r²SCAN": 199.19, "RPBE": 199.13, "PBEsol": 199.16}], "agreement": {"margin": 0.1, "all methods": {"on_each_member's_sign": {"agree": 2, "disagree": 0}, "on_each_pair's_order": {"agree": 1, "disagree": 0}}, "RPBE against r²SCAN": {"on_each_member's_sign": {"agree": 2, "disagree": 0}, "on_each_pair's_order": {"agree": 1, "disagree": 0}, "mean_difference": -0.055, "mean_absolute_difference_as_percent_of_the_mean_size": 0.0, "mean_absolute_difference_in_changes_between_members_as_percent_of_their_mean_size": 2.9}, "PBEsol against r²SCAN": {"on_each_member's_sign": {"agree": 2, "disagree": 0}, "on_each_pair's_order": {"agree": 1, "disagree": 0}, "mean_difference": -0.025, "mean_absolute_difference_as_percent_of_the_mean_size": 0.0, "mean_absolute_difference_in_changes_between_members_as_percent_of_their_mean_size": 2.9}}}]}